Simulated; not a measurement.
{"formula": "NaSi3BO8", "space_group": "P-1", "property": "Seebeck coefficient against doping and temperature", "of": {"carriers": "electrons"}, "method": {"name": "Boltzmann equation at a constant relaxation time, on HSE06's bands with spin–orbit coupling, as our own script fitted them to its levels and r²SCAN's", "program": "The DFT code and BoltzTraP2 26.3.1", "known_error": "In our only tests with gaps over 1 eV in r²SCAN, on three oxides and TiCoSb, whose gaps reach 2.2 eV, it fell short of all 14 measured coefficients, typically by a third."}, "notes": ["BoltzTraP2 interpolated the bands from 209 k-points that symmetry leaves distinct, and misses further points near the edges by about 1 meV.", "Each mass is that of one parabolic band with as many electrons and the same conductivity or Seebeck coefficient.", "The values without an axis are for grains of all orientations side by side. In so low a symmetry the axes are the conductivity's principal ones, which are found anew at each doping and temperature.", "While one sign of carrier conducts, the coefficient depends on how the relaxation time changes with energy, and not on its length. The second set of values has scattering in proportion to the density of states, which in doped crystals missed measurements by more, nearly always falling short, and sometimes had the wrong sign.", "The highest power factor is sought among the dopings of 10¹⁷ to 10²¹ per cm³ that give the coefficient the carriers' own sign, and leave the Fermi level within 0.5 eV of the gap.", "Doping only moves the Fermi level in the static crystal's bands, which is crude at 10²¹ per cm³. Phonon drag and polarons are left out, and whether the crystal can be so doped or so heated isn't calculated.", "The remaining notes are on the crystal's structure and ground state.", "The gap in r²SCAN is typically 20 to 30% too narrow, by our tests."], "caution": "Some of these results are doubtful; see the notes after them.", "values": {"net_doping_per_cm3": [1e+18, 1e+19, 1e+20, 1e+21], "seebeck_coefficient_microvolt_per_K": {"300 K": [-406, -215, -70, null], "600 K": [-496, -300, -126, null], "900 K": [-549, -352, -168, null]}, "seebeck_coefficient_with_scattering_by_density_of_states_microvolt_per_K": {"300 K": [-357, -172, -46, null], "600 K": [-448, -254, -90, null], "900 K": [-500, -304, -126, null]}, "seebeck_coefficient_by_axis_microvolt_per_K": {"best conducting": {"300 K": [-406, -215, -70, null], "600 K": [-496, -300, -126, null], "900 K": [-549, -352, -168, null]}, "second": {"300 K": [-406, -215, -70, null], "600 K": [-496, -300, -126, null], "900 K": [-549, -352, -168, null]}, "third": {"300 K": [-406, -215, -69, null], "600 K": [-496, -300, -125, null], "900 K": [-549, -352, -167, null]}}, "conductivity_over_relaxation_time_1e18_per_ohm_m_s": {"300 K": [0.055, 0.55, 5.3, null], "600 K": [0.054, 0.54, 5.2, null], "900 K": [0.053, 0.53, 5.1, null]}, "conductivity_over_relaxation_time_by_axis_1e18_per_ohm_m_s": {"best conducting": {"300 K": [0.057, 0.57, 5.5, null], "600 K": [0.056, 0.55, 5.4, null], "900 K": [0.054, 0.54, 5.3, null]}, "second": {"300 K": [0.055, 0.54, 5.3, null], "600 K": [0.053, 0.53, 5.2, null], "900 K": [0.052, 0.52, 5.1, null]}, "third": {"300 K": [0.053, 0.53, 5.2, null], "600 K": [0.052, 0.52, 5.1, null], "900 K": [0.051, 0.51, 5.0, null]}}, "fermi_level_above_the_conduction_band_bottom_eV": {"300 K": [-0.06, 0.01, 0.15, null], "600 K": [-0.17, -0.04, 0.13, null], "900 K": [-0.3, -0.12, 0.11, null]}, "conductivity_mass_in_electron_masses": {"300 K": [0.51, 0.52, 0.53, null], "600 K": [0.52, 0.53, 0.54, null], "900 K": [0.54, 0.54, 0.55, null]}, "seebeck_mass_in_electron_masses": {"300 K": [0.51, 0.51, 0.51, null], "600 K": [0.51, 0.51, 0.51, null], "900 K": [0.51, 0.51, 0.52, null]}, "highest_power_factor_over_relaxation_time_1e10_W_per_m_K2_s": {"300 K": 3.0, "600 K": 8.3, "900 K": 15}, "doping_at_that_power_factor_per_cm3": {"300 K": 3e+19, "600 K": 9e+19, "900 K": 2e+20}, "seebeck_coefficient_at_that_power_factor_microvolt_per_K": {"300 K": -129, "600 K": -133, "900 K": -136}, "gap_of_these_bands_eV": 7.17}, "structure": {"cell": {"a": 6.818, "b": 7.194, "c": 7.441, "alpha": 115.37, "beta": 100.68, "gamma": 107.03}, "sites": [["Na", "2i", 0.1322, 0.2629, 0.2483], ["Si", "2i", 0.2096, 0.8161, 0.1964], ["Si", "2i", 0.3192, 0.8028, 0.6009], ["Si", "2i", 0.3541, 0.5471, 0.8192], ["B", "2i", 0.2216, 0.173, 0.8523], ["O", "2i", 0.0035, 0.143, 0.8722], ["O", "2i", 0.2035, 0.7085, 0.3491], ["O", "2i", 0.2119, 0.9427, 0.7492], ["O", "2i", 0.2349, 0.6506, 0.982], ["O", "2i", 0.2721, 0.2801, 0.7303], ["O", "2i", 0.2748, 0.571, 0.6101], ["O", "2i", 0.3827, 0.3103, 0.0735], ["O", "2i", 0.4181, 0.0619, 0.3256]], "relaxed_in": "r²SCAN", "starting_structure": "a measured one from the Crystallography Open Database"}, "ground_state": {"method": "r²SCAN", "program": "dft", "energy_above_hull_meV_per_atom": 0, "magnetic_order": "none"}, "notes_on_the_results": {"notes": ["The bands are r²SCAN's, corrected by a fit to HSE06's own levels at 40 k-points. Near the edges the fit misses a point that is left out of it by about 1 meV, on average.", "The bands have a gap of 7.17 eV, against a gap of 6.00 eV in r²SCAN with spin–orbit coupling.", "Within 0.3 eV of their bottom, the conduction bands have minima at Γ (one valley).", "A null Seebeck coefficient at one doping is where the Fermi level would lie over 0.5 eV beyond the gap, which wasn't calculated."]}, "run_times": {"this_property": ["r²SCAN+SOC single point with band energies, 5 runs (26 atoms, 36 k-points): from 22 s (bands at 10 k-points) to 49 s (bands at 76 k-points) on 16 vCPUs (AMD EPYC), summing to 3.1 min.", "Gaussian-process model of a hybrid's correction to the bands, 3 runs: 2 s each on 4 vCPUs (AMD EPYC), summing to 6 s.", "HSE06+SOC single point with band energies, 3 runs (26 atoms, 18 k-points, light settings): from 1.9 min (bands at 9 k-points) to 2.0 min (bands at 12 k-points) on 16 vCPUs (AMD EPYC), summing to 5.8 min.", "BoltzTraP2, band interpolation and Boltzmann transport (26 atoms, 10 bands, 209 irreducible k-points): 6 s on 4 vCPUs (AMD EPYC).", "BoltzTraP2, band interpolation and search for valleys (26 atoms, 10 bands, 209 irreducible k-points): 3 s on 4 vCPUs (AMD EPYC).", "Together these used 2.4 vCPU-hours."]}}